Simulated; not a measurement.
{"property": "core-level binding energies and their shifts (XPS)", "surface": "bare monoclinic ZrO₂(-111)", "species": "SiMe3F (fluorotrimethylsilane), after a reaction on the surface. It is split into C3H9Si (bonded to the surface's O) and F (bonded to the surface's Zr). Within the adsorbate 1 Si–F bond opened.", "structure_from": "r²SCAN+rVV10 in our DFT code relaxed it, after a search with a learned potential. That search was for the whole adsorbate and met this product on the way, so other products may lie lower, and the barrier to it wasn't calculated. In that functional it lies at -2.10 eV from the clean slab and the free adsorbate.", "series": ["Core levels of the products of the adsorption of trimethylsilyl compounds, Me3SiX, on bare monoclinic ZrO₂(-111), changing the group X", "Core levels of the products of the adsorption of SiMe3F on bare oxides, changing the oxide"], "slab": "The slab was cut from the bulk crystal, with 3 trilayers, of which the lowest is held. Its back is bare and relaxed. Here its cell has 72 O, 36 Zr, Si, 3 C, 9 H and F in all, on 1.33 nm², which makes 0.75 of the added species per nm².", "definition": "A binding energy is the energy that takes one electron out of that atom's core shell, with the other electrons relaxed and the nuclei held, as in the main line of an X-ray photoelectron spectrum (XPS). It counts from the clean face's vacuum level, with the substrate's own lines held where they are on the clean face, as spectra are aligned in practice. A measured spectrum counts from the sample's Fermi level, and so lies several eV lower, so it's the distances between the lines here, the substrate's included, that compare with one. A shift is this line less the other, so that a positive one is a higher binding energy. Its initial-state part is the change in the depth of the shell's Kohn–Sham level without a hole, and its final-state part is the rest, which is negative where the hole is better screened. Satellites, multiplets and vibrations are left out.", "method": "Plane-wave PAW DFT in VASP 6.6.1, in r²SCAN, HSE06 and PBEsol, all on that one structure, with a cutoff of 450 eV, real-space projectors, Gaussian smearing of 0.05 eV, the Γ point, and the Coulomb kernel cut off across the vacuum. The PAW files are O, Zr_sv, Si_GW, C, H and F. Each energy is the difference of two self-consistent total energies, with and without the hole (ΔSCF). The hole is spherical and has no spin, and the rest of the core is frozen. The runs have no spin. The electron leaves the slab. Our own classical correction turns the thin slab, with a hole in every cell, into a thick solid with one hole. It treats the hole as a charge in a layered dielectric (after Komsa and Pasquarello, Phys. Rev. Lett. 110, 095505, 2013), whose permittivity is the slab's own answer to a field in r²SCAN. With a hole the bands' fillings are held, with few or no empty bands, so VASP's warnings of too few bands and of their order are expected. The energy is minimised until a step gains under 3 meV, or for at most 16 steps (twice, if those still gain over 30), in PBEsol from the ground state's orbitals, and then in each other functional from the last one's. That aims at the state which grows out of the ground state, though where the hole pulls an empty level down, electrons can drift into it. Charges are Bader's, from critic2, and count the hole's own. They're only a rough guide to a shift, since a hole makes its atom's basin swell, and the border between two atoms of one element moves easily. So a species' gain of Bader electrons overstates what the hole draws from the slab, most of all where its atom is bonded to the surface. A bond here is a distance within about 0.4 Å of the sum of two covalent radii. For H that is 0.3 Å, so a line's fragment may be named without an H that bridges to the surface.", "scale": "The calculation gives only differences, so each functional is made to match one measured line of each element, which no shift depends on: Si 2p3/2 at 107.1 eV in SiH4 gas (our estimate from the 107.3 eV that Ozaki et al., 2016 give for Si 2p, which we take for the doublet's centre); F 1s at 694.31 eV in HF gas (as given by Beach, 1985); C 1s at 290.84 eV in CH4 gas (as given by Wang and Chong, 2025); Zr 3d5/2 at 178.8 eV from the Fermi level in zirconium (as given by the X-Ray Data Booklet), with HSE06 made to match r²SCAN on ZrCl4 gas instead; O 1s at 539.9 eV in H2O gas (as given by Ozaki et al., 2016). ", "known_errors": "Our lab check was on OH, water and small molecules on oxides, half of them on TiO₂. r²SCAN missed 14 measured shifts between two lines of one element in one sample by 0.30 eV on average, or 11% of their mean size (HSE06 by 0.31 eV and PBEsol by 0.29 eV), and by 1.1 at most, and had the right sign in 14 of the 14 of 0.2 eV or more. It missed 4 distances between lines of unlike elements by 0.34 eV on average, or 0.16% (HSE06 by 0.26 eV and PBEsol by 0.53 eV), and by 0.5 at most. That met our own marks. It had no case like this one, with such a species on this sort of substrate, so these values' errors may be larger. A transition metal's own line in a compound is less sure: r²SCAN missed 6 measured shifts of Ti, Cr, Fe and Co between gases by 0.45 eV on average, or 18% (HSE06 by 0.30 eV). The scale of Zr is set in a metallic crystal, and carries over to other materials less well. On such scales r²SCAN's binding energies of gases were off from measurements by -0.1 to +0.1 eV for Sn, -1.2 to -0.3 eV for Ti, -1.1 to -0.3 eV for Cr, +0.3 to +0.4 eV for Fe and +0.2 to +0.9 eV for Co (at most 0.3%), and no other element was tested. A distance between such a line and another element's has that error too, and shifts between like compounds should be surer. On the molecules by which we chose the PAW files, r²SCAN's shifts differed on average from those of all-electron PySCF, whose whole core relaxes, by 0.18 eV for Si (7%; 6 molecules; 0.11 eV in the final-state part alone), 0.03 eV for F (3%; 8 molecules; 0.01 eV in the final-state part alone), 0.05 eV for C (1%; 10 molecules; 0.03 eV in the final-state part alone), 0.05 eV for Zr (2%; 4 molecules; 0.05 eV in the final-state part alone) and 0.03 eV for O (2%; 8 molecules; 0.05 eV in the final-state part alone). In tests on a few insulators and semiconductors, a line moved by 0.03 eV on average and 0.16 at most with the holes twice as far apart, at the same coverage (21 holes, in PBEsol); by 0.03 eV on average and 0.10 at most with a thicker slab (9 holes, in PBEsol); by 0.01 eV on average and 0.08 at most with a finer k-mesh (15 holes, in PBEsol); by 0.03 eV on average and 0.13 at most with a cutoff of 600 eV and exact projectors (9 holes, in r²SCAN). Between our thin slabs of one compound, the distance of the substrate's own lines from each other varies by up to about 0.4 eV (0.7 in SrTiO₃). No shift of a surface species from a free molecule was checked against measurements, and such a one also has the error of the face's vacuum level. The lines are for this coverage, and include the field of the species in the other cells. In three PBEsol tests outside metals, a quarter of the coverage moved a line by 0.14 to 0.37 eV, or 14 to 27% of the species' change to the vacuum level. A line also depends on its structure: bonds 0.02 Å shorter moved one molecule's Hf 4f by 0.22 eV.", "substrate": {"about": "Its own lines are of a hole on one atom near the clean slab's middle, which is only 4 Å under its outermost atoms, moved by their initial-state shifts to the mean of that element's atoms there.", "binding_energy_eV": {"Zr 3d5/2": {"r²SCAN": 186.73, "HSE06": 186.76, "PBEsol": 186.43}, "O 1s": {"r²SCAN": 535.15, "HSE06": 535.18, "PBEsol": 535.34}}, "standard_deviation_of_those_atoms'_levels_in_r²SCAN_eV": {"Zr": 0.09, "O": 0.29}, "electronic_permittivity_in_the_slab's_middle_in_r²SCAN": 4.8, "change_of_the_vacuum_level_from_the_clean_face's_in_r²SCAN_eV": -0.36}, "lines": [{"line": "Si 2p3/2", "atom": "Si1", "which_is": "Si in C3H9Si, bonded to 3 C, and to O of the surface", "atoms_like_it_with_itself": 1, "bond_lengths_ang": {"C": [1.86, 1.87, 1.88], "surface O": [1.66]}, "height_over_the_clean_face's_outermost_heavy_atom_ang": 1.7, "binding_energy_eV": {"r²SCAN": 105.94, "HSE06": 105.99, "PBEsol": 105.89}, "shifts": [{"from": "free SiMe3F's Si bonded to F and 3 C", "eV": {"r²SCAN": -1.11, "HSE06": -1.1, "PBEsol": -1.12}, "initial-state_part_in_r²SCAN_eV": 0.26, "final-state_part_in_r²SCAN_eV": -1.37}], "in_r²SCAN": {"bader_charge_without_and_with_the_hole_e": [2.9, 2.25], "species'_gain_of_bader_electrons_with_the_hole": 0.26, "correction_for_the_hole's_images_already_included_eV": 2.65}}, {"line": "F 1s", "atom": "F2", "which_is": "F, bonded to Zr of the surface", "atoms_like_it_with_itself": 1, "bond_lengths_ang": {"surface Zr": [2.06]}, "height_over_the_clean_face's_outermost_heavy_atom_ang": 0.3, "binding_energy_eV": {"r²SCAN": 689.0, "HSE06": 688.92, "PBEsol": 689.02}, "shifts": [{"from": "free SiMe3F's F bonded to Si", "eV": {"r²SCAN": -2.86, "HSE06": -2.86, "PBEsol": -2.83}, "initial-state_part_in_r²SCAN_eV": -0.48, "final-state_part_in_r²SCAN_eV": -2.38}], "in_r²SCAN": {"bader_charge_without_and_with_the_hole_e": [-0.78, -0.03], "species'_gain_of_bader_electrons_with_the_hole": 0.21, "correction_for_the_hole's_images_already_included_eV": 2.33}}, {"line": "C 1s", "atom": "C3", "which_is": "C in C3H9Si, bonded to 3 H and Si", "atoms_like_it_with_itself": 3, "bond_lengths_ang": {"H": [1.09, 1.09, 1.09], "Si": [1.87]}, "height_over_the_clean_face's_outermost_heavy_atom_ang": 1.9, "binding_energy_eV": {"r²SCAN": 289.19, "HSE06": 289.24, "PBEsol": 289.2}, "shifts": [{"from": "free SiMe3F's C bonded to 3 H and Si", "eV": {"r²SCAN": -0.94, "HSE06": -0.92, "PBEsol": -0.98}, "initial-state_part_in_r²SCAN_eV": 0.4, "final-state_part_in_r²SCAN_eV": -1.34}], "in_r²SCAN": {"bader_charge_without_and_with_the_hole_e": [-0.77, -1.42], "species'_gain_of_bader_electrons_with_the_hole": 0.13, "range_of_the_like_atoms'_initial-state_shifts_from_this_one_eV": [-0.17, 0.19], "correction_for_the_hole's_images_already_included_eV": 2.65}}, {"line": "Zr 3d5/2", "atom": "Zr4", "which_is": "surface Zr bonded to 6 O, and to F of the species", "atoms_like_it_with_itself": 1, "bond_lengths_ang": {"O": [2.06, 2.15, 2.16, 2.2, 2.24, 2.25], "species F": [2.06]}, "height_over_the_clean_face's_outermost_heavy_atom_ang": -1.3, "binding_energy_eV": {"r²SCAN": 186.85, "HSE06": 186.89, "PBEsol": 186.54}, "shifts": [{"from": "the substrate's own line", "eV": {"r²SCAN": 0.12, "HSE06": 0.13, "PBEsol": 0.11}, "initial-state_part_in_r²SCAN_eV": -0.03, "final-state_part_in_r²SCAN_eV": 0.15}], "in_r²SCAN": {"bader_charge_without_and_with_the_hole_e": [2.67, 2.73], "correction_for_the_hole's_images_already_included_eV": 2.19}}, {"line": "O 1s", "atom": "O5", "which_is": "surface O bonded to 2 Zr, and to Si of the species", "atoms_like_it_with_itself": 1, "bond_lengths_ang": {"Zr": [2.16, 2.2], "species Si": [1.66]}, "height_over_the_clean_face's_outermost_heavy_atom_ang": 0.1, "binding_energy_eV": {"r²SCAN": 536.03, "HSE06": 536.03, "PBEsol": 536.12}, "shifts": [{"from": "the substrate's own line", "eV": {"r²SCAN": 0.88, "HSE06": 0.86, "PBEsol": 0.78}, "initial-state_part_in_r²SCAN_eV": 0.16, "final-state_part_in_r²SCAN_eV": 0.72}], "in_r²SCAN": {"bader_charge_without_and_with_the_hole_e": [-1.5, -0.89], "correction_for_the_hole's_images_already_included_eV": 2.42}}], "agreement_of_the_functionals": {"shifts_whose_sign_they_agree_on": 5, "shifts_whose_sign_they_disagree_on": 0, "their_mean_span": "0.05 eV, or 4% of the shifts' mean size"}, "clean_face's_top_atoms'_binding_energies_in_r²SCAN_eV": ["O bonded to 2 Zr, 0.0 Å deep: 534.21", "Zr bonded to 6 O, 1.4 Å deep: 186.75", "O bonded to 3 Zr, 0.4 Å deep: 534.88", "Zr bonded to 7 O, 1.4 Å deep: 186.50", "O bonded to 4 Zr, 2.1 Å deep: 535.05", "O bonded to 3 Zr, 0.9 Å deep: 534.73", "O bonded to 3 Zr, 2.5 Å deep: 534.99"], "structure": {"about": "In Å, with z along the outward normal. The atoms with lines are numbered, and the rest of the species and the slab's nearest atoms follow.", "cell_ang": [[11.97, 0.0, 0.0], [-4.981, 11.115, 0.0], [0.0, 0.0, 23.0]], "atoms": ["Si1 0.00 0.00 0.00", "F2 1.76 -2.50 -1.39", "C3 -0.84 -1.66 0.19", "Zr4 1.33 -3.70 -3.01", "O5 0.25 0.37 -1.60", "H -1.89 -1.60 -0.08", "H -0.80 -2.01 1.23", "H -0.32 -2.43 -0.40", "C 1.62 0.05 0.90", "H 2.29 -0.72 0.51", "H 2.12 1.02 0.76", "H 1.49 -0.12 1.97", "C -1.16 1.34 0.61", "H -0.73 2.34 0.50", "H -1.38 1.21 1.68", "H -2.13 1.33 0.11", "O -0.61 -4.21 -2.55", "O 2.57 -2.17 -3.88", "O 1.71 -5.74 -3.61", "Zr 1.46 -0.38 -3.22", "Zr -1.33 1.47 -2.66", "O 3.36 -4.26 -2.37", "O 0.91 -3.85 -5.20", "O 0.05 -1.87 -3.27", "O -2.48 -0.39 -2.24", "O -0.27 0.78 -4.17", "O 3.27 -0.34 -2.17", "O 0.08 3.06 -2.50", "Zr 4.38 -2.30 -2.54", "Zr -1.87 -2.50 -2.89", "O 2.57 -7.80 -2.16", "O 2.39 1.61 -3.64", "Zr 2.21 -2.25 -5.99", "Zr 2.04 -5.69 -5.71", "O -3.08 -4.08 -2.16", "O 3.35 -4.12 -5.89", "Zr 3.80 -6.23 -2.86"]}, "run_times": ["the ground state of a slab in VASP, in PBEsol and then r²SCAN and then HSE06, with its answer to a field (122 atoms): 3,088 s on 16 vCPUs (AMD EPYC).", "a core hole of a slab in VASP, in PBEsol and then r²SCAN and then HSE06, 5 runs (122 atoms): 1,400 to 2,901 s each on 16 vCPUs (AMD EPYC, Intel Xeon)."]}